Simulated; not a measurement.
{"formula": "ScH2Cl3", "space_group": "P6_3/mmc", "property": "refractive index and optical absorption", "method": {"name": "r²SCAN+rVV10 by independent particles, moved to HSE06's gap, without excitons, local fields, phonons or spin–orbit coupling", "program": "dft", "known_error": "In our tests on 54 crystals with direct gaps over 1.2 eV, it missed the refractive index measured below the gap by 3% on average, while Abbe numbers were about a quarter too high, and absorption near the edge was often only half the measured."}, "notes": ["Local fields would lower the index and the absorption most for light polarised perpendicular to its chains.", "The onsets share the error of HSE06's gap. In our tests on 150 semiconductors to which it gave 1 to 4 eV, HSE06 missed the measured gap by 0.3 eV on average, and was up to about 1 eV too narrow in ionic ones.", "The remaining notes are on the crystal's structure and ground state.", "The gap of a halide in r²SCAN+rVV10 is typically 25 to 35% too narrow, by our tests."], "structure": {"cell": {"a": 6.985, "c": 6.376}, "sites": [["Sc", "2a", 0, 0, 0], ["H", "4f", "1/3", "2/3", 0.1916], ["Cl", "6h", 0.8414, 0.6828, 0.25]], "relaxed_in": "r²SCAN+rVV10", "starting_structure": "a calculated one from the Alexandria database"}, "values": {"refractive_index_at_long_wavelengths": 1.7, "electronic_permittivity": 2.9, "refractive_index_at_589_nm": 1.74, "refractive_index_at_589_nm_by_polarisation": {"across c": 1.7, "along c": 1.82}, "birefringence_at_long_wavelengths": 0.111, "birefringence_at_589_nm": 0.121, "abbe_number": 27, "onset_of_direct_absorption_at_1_per_μm_eV": 4.37, "onset_above_band_gap_eV": 0.43, "onset_of_direct_absorption_at_10_per_μm_eV": 4.83, "direct_absorption_at_589_nm_per_μm": 0, "efficiency_of_an_ideal_solar_cell_0.5_μm_thick_by_direct_absorption_percent": 0.0}, "ground_state": {"method": "r²SCAN+rVV10", "program": "dft", "energy_above_hull_meV_per_atom": 62, "magnetic_order": "none"}, "notes_on_the_results": {"notes": ["Every transition is moved up by 1.04 eV, which makes the least direct gap 3.94 eV, as in HSE06. That is also its band gap.", "The transition across r²SCAN+rVV10's least direct gap, at Γ, is forbidden or nearly so: its Kane energy 2|p|²/m is under 0.01 eV. The first transition at that point whose mean Kane energy is 1 eV or more lies 1.85 eV higher.", "Direct absorption that is under 1 per μm, but can still matter in a thick piece, begins at the least direct gap of 3.94 eV.", "Some polarisation reaches 1 per μm at 4.36 eV, and at 4.78 eV all of them do, a spread of 0.42 eV. By axis, it is first reached at 4.36 eV across c and 4.78 eV along c.", "Up to 11 eV, the mean ε₂, smoothed by 0.1 eV, has 5 peaks, of which the lowest in energy and the most prominent are 1.1 at 4.9 eV, 3.3 at 5.9 eV, 4.8 at 7.4 eV and 2.8 at 8.5 eV."]}, "run_times": {"this_property": ["HSE06 single point with band energies (12 atoms, 4×4×4 k-mesh, bands at 1 k-point): 15 s on 16 vCPUs (Intel Xeon).", "r²SCAN+rVV10 single point with independent-particle optics (12 atoms, 80 k-points, 95 bands, k·p interpolation between the k-points): 61 s on 4 vCPUs (Intel Xeon).", "r²SCAN+rVV10 single point with independent-particle optics (12 atoms, 80 k-points, 1 k-point for the optics, 34 empty bands): 20 s on 4 vCPUs (Intel Xeon).", "Together these used 9.4 vCPU-minutes."]}}